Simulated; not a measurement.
{"formula": "CoNi2Ir", "space_group": "P2/m", "property": "magnetocrystalline anisotropy and orbital moments", "method": {"name": "r²SCAN with spin–orbit coupling, in the projected form, by second variation, summed by tetrahedra, without the spins' canting", "program": "dft", "known_error": "On 20 ferromagnetic metals in our tests, given their measured structures and orders, it had the measured easy direction for 16 and the anisotropy constant within a factor of two for 10, but another order can reverse its sign. r²SCAN has no unique form for spins that can tilt. On 60 random magnets with small cells, in the DFT code but with smearing, older PAW data and coarser k-meshes, the spin–orbit part in its multicollinear form, which we trust less, differed from the projected form's by a median of 21%, and had the other sign for 6."}, "notes": ["The anisotropy field is 2K/M, the magnetic hardness is √(K/μ₀M²), and the bound on the energy product is for a coercivity as large as that field.", "With so heavy an element, second variation can be a third off a self-consistent result.", "The anisotropy is for 0 K, and includes the dipolar energy. We haven't tested the orbital moments against measurements.", "An element's sites are numbered as they come in the structure.", "The remaining notes are on the crystal's structure and ground state.", "r²SCAN puts the magnetic metals Cr, Fe and Co too low in energy beside many of their compounds, so one that has been made can seem unstable, most of all where that element is among its competing phases.", "r²SCAN can give a metal moments that are too large, or that the real one lacks, and can choose the wrong order."], "structure": {"cell": {"a": 4.371, "b": 2.581, "c": 4.383, "beta": 108.24}, "sites": [["Co", "1a", 0, 0, 0], ["Ni", "1f", 0, 0.5, 0.5], ["Ni", "1g", 0.5, 0, 0.5], ["Ir", "1e", 0.5, 0.5, 0]], "relaxed_in": "r²SCAN", "starting_structure": "a calculated one from the Alexandria database"}, "values": {"anisotropy_constant_MJ_per_m3": 2.45, "anisotropy_energy_meV_per_magnetic_atom": 0.24, "easy_axis": "[1 0 0.97]", "hard_axis": "b", "direction_is_clear_of_the_k_point_error": true, "anisotropy_field_T": 6.4, "magnetic_hardness_parameter": 1.83, "bound_on_the_energy_product_kJ_per_m3": 182, "spin_magnetisation_T": 0.96, "orbital_moments_μB": {"spins along [1 0 0.97]": {"Co": 0.083, "Ni1": 0.066, "Ni2": 0.037, "Ir": 0.058}, "spins along [−0.95 0 1]": {"Co": 0.091, "Ni1": 0.049, "Ni2": 0.046, "Ir": 0.066}}}, "ground_state": {"method": "r²SCAN", "program": "dft", "energy_above_hull_meV_per_atom": 43, "magnetic_order": "ferromagnetic"}, "notes_on_the_results": {"notes": ["Spin–orbit coupling is added to the collinear state by second variation. In r²SCAN the spin moments within atomic spheres are Co 1.96, Ni1 0.93, Ni2 0.67, Ir 0.54 μB. The magnetic atoms are taken to be those of Co, Ni1 and Ni2.", "The easiest direction is [1 0 0.97]. Spins along [−0.95 0 1] cost 0.239 meV per magnetic atom more, and along b, the hardest, 1.189. The barrier between the first two is K = 2.45 MJ/m³, to within about 0.21 from the k-points and how they are summed.", "In meV per magnetic atom, the energy along [−0.95 0 1] less that along [1 0 0.97] is made of +0.234 from spin–orbit coupling in second variation with smearing, +0.006 from removing the smearing and −0.001 from the dipolar fields between the atoms (without a sample's shape). Half the change in each element's spin–orbit energy is Co +0.042, Ni −0.051, Ir +0.174. That splits what two elements cause together equally between them, and would add up to the first part if second order were exact.", "Orbital moments are means over a site's atoms, projected on orthogonalised (Löwdin) atomic orbitals, in second variation, and positive where parallel to the atom's spin.", "The dipolar part is summed over the spin density of the run without spin–orbit coupling. It leaves out each atom's field on itself, taking an atom to be all the points that lie nearest to it.", "In its projected form, r²SCAN sees the spin density only along the direction that is being tested, so a tilt of the spins away from that direction has no exchange field. Symmetry lets the spins cant when they lie along some of these directions. The projected form leaves out the energy of that canting, which can exceed the whole anisotropy, and reverse its sign.", "The finest k-mesh has 23,328 points. The directions' energies are summed on it by tetrahedra, which have no smearing but converge more slowly with the k-mesh. The density, the spin and orbital moments and the elements' shares have a Gaussian smearing of 0.1 eV. The PAW data and the cutoff, of 627 eV, are the defaults of the DFT code."]}, "run_times": {"this_property": ["r²SCAN single point (4 atoms, 864 k-points, spin-polarised): 42 s on 4 vCPUs (Intel Xeon).", "NumPy and SciPy, dipolar sum over the spin density: 2 s on 4 vCPUs (Intel Xeon).", "r²SCAN single point with force-theorem magnetic anisotropy, continued from the converged state, 2 runs (4 atoms, 864 k-points, spin-polarised): 5.0 min (6,912-point k-mesh for the non-self-consistent bands) and 11 min (23,328-point k-mesh for the non-self-consistent bands) on 4 vCPUs (Intel Xeon).", "Together these used 67 vCPU-minutes."]}}